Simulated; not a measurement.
{"material": "Pt₂Sn₃ on α-Ga₂O₃(0001)", "family": "contacts to zinc oxide and gallium oxide", "design": {"semiconductor": "alpha-Ga2O3", "face": "(0001)", "contact": "Pt2Sn3"}, "name": "Pt₂Sn₃ on α-Ga₂O₃(0001)", "semiconductor": "alpha-Ga2O3", "semiconductor_face": "(0001)", "contact": "Pt2Sn3", "contact_structure": "relaxed from COD 1522860", "contact_space_group": "P6_3/mmc", "spin": "none, so any magnetic order is left out", "terminating_element": null, "segregated_element": null, "method": "Periodic cells of alternating semiconductor and contact, each with two interfaces and its own orientation of the contact, which takes the strain. The learned potential PET-MAD chose each cell's endings and arrangement. Our DFT code then relaxed all but the semiconductor's middle in r²SCAN (PAW, 480 eV). A barrier joins r²SCAN's Fermi level to the bulk's HSE06 band edges through the electrostatic potential in that middle, with spin–orbit coupling in the valence edge. It and the interface energy are means of the cell's two interfaces. The interface energy is against the bulk semiconductor and the strained contact, whose strain energy is the learned potential's, at the chemical potentials given, which are in the middle of any range that is left free, and against the pure element for any added atoms. That with no reservoir has each cell at the potentials that favour it least, of those that the two crystals allow. A relaxation has settled once its forces are under 0.12 eV/Å and the next step promises under 0.03 eV, or once they are under 0.35 eV/Å and two steps have gained under 0.03 eV.", "check_against_measurements": {"summary": "This method failed its comparison with measurements on such contacts. Against published electron barriers of 28 contacts on ZnO and β-Ga₂O₃, it was 0.57 eV off (root mean square), and 0.28 eV too low on average. The difference between two contacts was 0.75 eV off, which is worse than the 0.25 eV of predicting none, as it makes barriers vary with the metal far more than measured ones do. Compounds and interface energies are unchecked. That comparison came before the search was made to favour stoichiometric faces, and a rerun of most of its cases was still worse than predicting none. The calculated gaps of ZnO and β-Ga₂O₃ are only 2.50 and 4.19 eV, against a measured 3.35 (as quoted in Allen's thesis, University of Canterbury, 2008) and 4.88 (as quoted by Mock et al., Physical Review B 96, 245205, 2017), so hole barriers are probably too low. So these values are this method's, and aren't known to be a real contact's.", "properties": {}}, "notes": ["with one cell, the barrier is that of the arrangement found, and another search could give a different one", "every interface is clean and at 0 K; the search lets the outer 3 to 4 Å of each crystal mix, which for a reactive metal can take up most or all of the contact, as that may be only 11 Å thick", "the search is short and can miss the lowest arrangement, and the barriers have no image lowering or band bending", "the k-mesh is shifted to leave out the zone's centre, so states at a band's very edge aren't sampled; a negative barrier means that the Fermi level lies in the band, and its size is rough", "VASP supplied the band edges' small steps from the k-mesh to the true extrema, and the spin–orbit shift", "in choosing the cells, any more or less O than a stoichiometric face has was priced at whichever end of the semiconductor's range of chemical potentials favours it least"], "electron_barrier_eV": 0.63, "hole_barrier_eV": 3.99, "hse06_band_gap_eV": 4.62, "interface_energy_J_per_m2": 1.31, "interface_energy_with_no_reservoir_J_per_m2": 1.31, "values_are": "means over the cells", "cells_without_a_result": 0, "barrier_standard_error_eV": 0.27, "barrier_standard_error_is": "from the 0.27 eV by which such a contact's cells usually scatter", "chemical_potentials_against_the_elements_eV": {"Ga": -2.59, "O": -1.72, "Pt": -0.73, "Sn": -0.49}, "cells": [{"contact_face": "(0001)", "contact_strains_percent": [-1.2, -1.2], "area_angstrom2": 64.5, "formula": "Ga54O81Pt24Sn36", "electron_barrier_eV": 0.63, "hole_barrier_eV": 3.99, "interface_energy_J_per_m2": 1.31, "depth_of_the_deepest_atom_whose_bonding_differs_from_the_bulks_angstrom": 5.1, "k_mesh": [4, 4, 1], "largest_force_eV_per_angstrom": 0.043, "relaxation_settled": true, "thickest_mixed_layer_angstrom": 0.0, "contact_atoms": 60, "contact_atoms_over_3.6_angstrom_from_the_semiconductors": 50, "structure_from_the_learned_potential": {"lattice_angstrom": [[0.0, 8.633, 0.0], [-7.476, -4.317, 0.0], [3.718, 5.0, 41.154]], "species": ["Sn", "Sn", "Sn", "Sn", "Pt", "Pt", "Pt", "Pt", "Sn", "Sn", "Sn", "Sn", "Ga", "Ga", "O", "O", "O", "O", "O", "O", "O", "O", "O", "Ga", "Ga", "Ga", "Ga", "Ga", "Ga", "Ga", "O", "O", "O", "O", "O", "O", "O", "O", "O", "Ga", "Ga", "Ga", "Ga", "Ga", "Ga", "O", "O", "O", "O", "O", "O", "O", "O", "O", "Ga", "Ga", "Ga", "Ga", "Ga", "Ga", "O", "O", "O", "O", "O", "O", "O", "O", "O", "Ga", "Ga", "Ga", "Ga", "Ga", "Ga", "O", "O", "O", "O", "O", "O", "O", "O", "O", "Ga", "Ga", "Ga", "Ga", "Ga", "Ga", "O", "O", "O", "O", "O", "O", "O", "O", "O", "Ga", "Ga", "Ga", "Ga", "Ga", "Ga", "O", "O", "O", "O", "O", "O", "O", "O", "O", "Ga", "Ga", "Ga", "Ga", "Ga", "Ga", "O", "O", "O", "O", "O", "O", "O", "O", "O", "Ga", "Ga", "Ga", "Ga", "Ga", "Ga", "Ga", "O", "O", "O", "O", "O", "O", "O", "O", "O", "Ga", "Ga", "Sn", "Sn", "Sn", "Sn", "Pt", "Pt", "Pt", "Pt", "Sn", "Sn", "Sn", "Sn", "Pt", "Pt", "Pt", "Pt", "Sn", "Sn", "Sn", "Sn", "Sn", "Sn", "Sn", "Sn", "Pt", "Pt", "Pt", "Pt", "Sn", "Sn", "Sn", "Sn", "Pt", "Pt", "Pt", "Pt", "Sn", "Sn", "Sn", "Sn", "Sn", "Sn", "Sn", "Sn", "Pt", "Pt", "Pt", "Pt"], "cartesian_positions_angstrom": [[-7.472, -1.419, -14.103], [-3.706, 0.703, -13.864], [-0.038, 7.199, -13.87], [-3.715, 5.093, -13.868], [-6.248, 0.63, -12.681], [-6.303, -3.516, -12.688], [-2.397, 2.91, -12.681], [-2.493, 7.191, -12.174], [-4.986, 2.896, -11.928], [-1.165, 0.942, -11.375], [-5.215, -1.472, -11.373], [-1.09, 4.857, -11.371], [-2.49, 7.195, -9.69], [-4.979, 2.876, -9.4], [-0.869, 1.342, -9.219], [-5.714, -1.426, -9.215], [-0.886, 4.397, -9.21], [-3.406, 5.744, -8.968], [-0.775, 7.121, -8.967], [-3.287, 0.08, -8.964], [-5.776, 4.425, -8.898], [-3.239, 2.791, -8.899], [-5.926, 1.414, -8.9], [-7.476, -1.445, -8.529], [-7.475, 4.283, -8.13], [-4.955, 0.014, -8.128], [-2.516, 4.333, -8.127], [-4.914, 5.741, -7.78], [-0.018, 5.819, -7.774], [-2.536, 1.387, -7.775], [-6.722, -2.787, -7.01], [-1.54, 2.903, -7.01], [-6.673, -0.106, -6.997], [-4.26, -1.325, -6.749], [-1.504, 0.035, -6.749], [-1.704, 5.602, -6.745], [-3.979, 4.321, -6.697], [-6.734, 3.025, -6.695], [-4.231, 1.289, -6.695], [0.002, 2.878, -5.806], [-2.492, -1.438, -5.966], [-4.982, 2.878, -5.909], [-4.909, 0.0, -5.291], [-7.515, -4.386, -5.287], [-2.532, 4.385, -5.285], [-3.207, -0.129, -4.493], [-0.732, 1.549, -4.515], [-3.445, 2.881, -4.512], [-5.755, 4.208, -4.515], [-3.269, 5.922, -4.491], [-5.958, -1.41, -4.515], [-0.784, 4.176, -4.513], [-5.749, 1.545, -4.513], [-1.001, 7.157, -4.492], [-2.492, 1.439, -3.657], [-4.984, -2.878, -3.657], [0.0, 5.755, -3.657], [0.0, 2.878, -3.064], [-2.492, -1.439, -3.064], [-4.984, 2.878, -3.064], [-6.72, 0.128, -2.24], [-1.736, 2.75, -2.24], [-6.498, -2.878, -2.24], [-1.736, 0.128, -2.24], [-4.228, -1.567, -2.24], [-1.513, 5.755, -2.24], [-4.228, 4.445, -2.24], [-6.72, 2.75, -2.24], [-4.005, 1.439, -2.24], [-4.984, 0.0, -1.417], [-7.476, -4.316, -1.417], [-2.492, 4.316, -1.417], [-2.492, 1.439, -0.823], [-4.984, 5.755, -0.823], [-7.476, 1.439, -0.823], [-0.757, 1.311, 0.0], [-5.741, -1.311, 0.0], [-0.979, 4.316, 0.0], [-3.249, 5.627, 0.0], [-0.757, 7.322, 0.0], [-3.471, 0.0, 0.0], [-5.741, 1.311, 0.0], [-3.249, 3.006, 0.0], [-5.963, 4.316, 0.0], [0.0, 2.878, 0.823], [-2.492, -1.439, 0.823], [-4.984, 2.878, 0.823], [-4.984, 0.0, 1.417], [-7.476, -4.316, 1.417], [-2.492, 4.316, 1.417], [-4.228, 1.567, 2.24], [-6.72, -0.128, 2.24], [-4.005, -1.439, 2.24], [-6.72, -2.75, 2.24], [-1.736, -0.128, 2.24], [-6.498, 2.878, 2.24], [-1.736, 5.884, 2.24], [-4.228, 4.188, 2.24], [-1.513, 2.878, 2.24], [-2.492, 1.439, 3.064], [-4.984, -2.878, 3.064], [0.0, 5.755, 3.064], [0.0, 2.878, 3.657], [-2.492, -1.439, 3.657], [-4.984, 2.878, 3.657], [-5.751, -1.544, 4.514], [-3.206, 0.13, 4.491], [-5.959, 1.409, 4.515], [-0.732, 7.085, 4.513], [-5.755, 4.426, 4.513], [-1.0, 1.475, 4.491], [-3.268, 2.713, 4.492], [-0.784, 4.456, 4.515], [-3.446, 5.752, 4.514], [-4.906, 0.0, 5.287], [-7.514, -4.249, 5.288], [-2.531, 4.25, 5.288], [-2.492, 1.44, 5.965], [-4.985, -2.876, 5.909], [-0.001, 5.756, 5.806], [-3.982, 4.313, 6.695], [-4.236, -1.286, 6.695], [-6.737, -3.022, 6.697], [-1.507, -0.036, 6.747], [-4.263, 1.323, 6.747], [-1.707, 3.03, 6.748], [-1.549, 5.731, 7.003], [-6.723, 2.793, 7.002], [-6.684, 0.114, 7.009], [-4.917, 2.893, 7.773], [-2.538, -1.388, 7.776], [-0.022, 2.813, 7.778], [-0.002, 8.664, 8.127], [-2.52, 4.302, 8.128], [-4.957, -0.016, 8.13], [-7.477, 1.437, 8.531], [-3.247, 5.844, 8.898], [-5.781, 4.204, 8.898], [-5.93, -1.414, 8.901], [-3.41, 2.89, 8.964], [-3.288, -0.082, 8.967], [-0.778, 1.508, 8.966], [-0.873, 7.286, 9.213], [-0.895, 4.237, 9.217], [-5.715, 1.426, 9.216], [-4.986, 5.754, 9.399], [-2.493, 1.44, 9.686], [-1.164, 7.695, 11.372], [-5.216, 1.484, 11.371], [-1.094, 3.782, 11.373], [-4.986, -2.876, 11.924], [-2.494, 1.44, 12.168], [-6.252, -0.619, 12.684], [-6.303, 3.528, 12.684], [-2.399, 5.729, 12.68], [-3.711, -0.688, 13.862], [-0.044, 1.445, 13.868], [-3.724, 3.555, 13.861], [-0.002, 5.752, 14.099], [-6.228, 3.588, 15.441], [-2.508, 5.758, 15.437], [-6.251, -0.737, 15.442], [-2.5, 1.434, 15.135], [-4.934, 1.421, 16.318], [-1.295, 3.545, 16.32], [-4.995, -2.883, 16.353], [-1.279, -0.67, 16.318], [-6.233, 3.588, 18.195], [-2.501, 5.753, 18.194], [-6.247, -0.724, 18.2], [-2.504, 1.436, 18.219], [-4.995, 1.43, 19.174], [-1.261, 3.594, 19.174], [-4.994, -2.882, 19.188], [-1.251, -0.723, 19.159], [-0.015, 5.754, 20.556], [-3.755, 3.595, 20.596], [-0.01, 1.427, 20.577], [-3.747, -0.733, 20.576], [-4.995, 1.426, 21.979], [-1.26, 3.59, 21.98], [-5.004, -2.891, 21.995], [-1.261, -0.732, 21.964], [-6.245, 3.577, 22.957], [-2.509, 5.744, 22.956], [-6.246, -0.726, 22.933], [-2.502, 1.432, 22.951], [-5.022, 1.373, 24.833], [-1.204, 3.596, 24.831], [-5.039, -2.844, 24.83], [-1.264, -0.73, 24.797], [-6.254, 3.576, 25.714], [-2.517, 5.755, 25.713], [-6.246, -0.732, 26.013], [-2.496, 1.429, 25.708]]}, "structure_relaxed_in_r2scan": {"lattice_angstrom": [[0.0, 8.633, 0.0], [-7.476, -4.317, 0.0], [3.744, 5.066, 41.169]], "species": ["Sn", "Sn", "Sn", "Sn", "Pt", "Pt", "Pt", "Pt", "Sn", "Sn", "Sn", "Sn", "Ga", "Ga", "O", "O", "O", "O", "O", "O", "O", "O", "O", "Ga", "Ga", "Ga", "Ga", "Ga", "Ga", "Ga", "O", "O", "O", "O", "O", "O", "O", "O", "O", "Ga", "Ga", "Ga", "Ga", "Ga", "Ga", "O", "O", "O", "O", "O", "O", "O", "O", "O", "Ga", "Ga", "Ga", "Ga", "Ga", "Ga", "O", "O", "O", "O", "O", "O", "O", "O", "O", "Ga", "Ga", "Ga", "Ga", "Ga", "Ga", "O", "O", "O", "O", "O", "O", "O", "O", "O", "Ga", "Ga", "Ga", "Ga", "Ga", "Ga", "O", "O", "O", "O", "O", "O", "O", "O", "O", "Ga", "Ga", "Ga", "Ga", "Ga", "Ga", "O", "O", "O", "O", "O", "O", "O", "O", "O", "Ga", "Ga", "Ga", "Ga", "Ga", "Ga", "O", "O", "O", "O", "O", "O", "O", "O", "O", "Ga", "Ga", "Ga", "Ga", "Ga", "Ga", "Ga", "O", "O", "O", "O", "O", "O", "O", "O", "O", "Ga", "Ga", "Sn", "Sn", "Sn", "Sn", "Pt", "Pt", "Pt", "Pt", "Sn", "Sn", "Sn", "Sn", "Pt", "Pt", "Pt", "Pt", "Sn", "Sn", "Sn", "Sn", "Sn", "Sn", "Sn", "Sn", "Pt", "Pt", "Pt", "Pt", "Sn", "Sn", "Sn", "Sn", "Pt", "Pt", "Pt", "Pt", "Sn", "Sn", "Sn", "Sn", "Sn", "Sn", "Sn", "Sn", "Pt", "Pt", "Pt", "Pt"], "cartesian_positions_angstrom": [[-7.493, -1.475, -14.104], [-3.721, 0.671, -13.875], [-0.041, 7.167, -13.885], [-3.746, 5.032, -13.878], [-6.258, 0.625, -12.683], [-6.295, -3.54, -12.683], [-2.408, 2.898, -12.677], [-2.492, 7.202, -12.168], [-4.989, 2.869, -11.895], [-1.172, 0.916, -11.423], [-5.191, -1.475, -11.425], [-1.114, 4.875, -11.421], [-2.488, 7.197, -9.691], [-4.977, 2.883, -9.435], [-0.88, 1.346, -9.176], [-5.7, -1.428, -9.179], [-0.875, 4.402, -9.162], [-3.394, 5.752, -8.93], [-0.785, 7.13, -8.926], [-3.28, 0.072, -8.924], [-5.763, 4.415, -8.822], [-3.258, 2.794, -8.819], [-5.915, 1.438, -8.819], [-7.465, -1.448, -8.551], [-7.47, 4.287, -8.114], [-4.952, 0.023, -8.113], [-2.513, 4.333, -8.11], [-4.916, 5.75, -7.767], [-0.018, 5.814, -7.762], [-2.528, 1.395, -7.759], [-6.729, -2.786, -6.962], [-1.565, 2.92, -6.929], [-6.652, -0.091, -6.926], [-4.261, -1.326, -6.714], [-1.504, 0.044, -6.709], [-1.699, 5.608, -6.71], [-3.981, 4.341, -6.652], [-6.746, 3.026, -6.652], [-4.219, 1.286, -6.651], [0.002, 2.884, -5.799], [-2.492, -1.436, -5.966], [-4.982, 2.882, -5.922], [-4.919, 0.004, -5.295], [-7.513, -4.38, -5.284], [-2.526, 4.377, -5.291], [-3.22, -0.132, -4.464], [-0.73, 1.549, -4.485], [-3.447, 2.886, -4.482], [-5.76, 4.209, -4.484], [-3.259, 5.913, -4.462], [-5.959, -1.408, -4.484], [-0.786, 4.177, -4.48], [-5.747, 1.546, -4.483], [-1.0, 7.17, -4.461], [-2.492, 1.439, -3.657], [-4.984, -2.878, -3.657], [0.0, 5.755, -3.657], [0.0, 2.878, -3.064], [-2.492, -1.439, -3.064], [-4.984, 2.878, -3.064], [-6.72, 0.128, -2.24], [-1.736, 2.75, -2.24], [-6.498, -2.878, -2.24], [-1.736, 0.128, -2.24], [-4.228, -1.567, -2.24], [-1.513, 5.755, -2.24], [-4.228, 4.445, -2.24], [-6.72, 2.75, -2.24], [-4.005, 1.439, -2.24], [-4.984, 0.0, -1.417], [-7.476, -4.316, -1.417], [-2.492, 4.316, -1.417], [-2.492, 1.439, -0.823], [-4.984, 5.755, -0.823], [-7.476, 1.439, -0.823], [-0.757, 1.311, 0.0], [-5.741, -1.311, 0.0], [-0.979, 4.316, 0.0], [-3.249, 5.627, 0.0], [-0.757, 7.322, 0.0], [-3.471, 0.0, 0.0], [-5.741, 1.311, 0.0], [-3.249, 3.006, 0.0], [-5.963, 4.316, 0.0], [0.0, 2.878, 0.823], [-2.492, -1.439, 0.823], [-4.984, 2.878, 0.823], [-4.984, 0.0, 1.417], [-7.476, -4.316, 1.417], [-2.492, 4.316, 1.417], [-4.228, 1.567, 2.24], [-6.72, -0.128, 2.24], [-4.005, -1.439, 2.24], [-6.72, -2.75, 2.24], [-1.736, -0.128, 2.24], [-6.498, 2.878, 2.24], [-1.736, 5.884, 2.24], [-4.228, 4.188, 2.24], [-1.513, 2.878, 2.24], [-2.492, 1.439, 3.064], [-4.984, -2.878, 3.064], [0.0, 5.755, 3.064], [0.0, 2.878, 3.657], [-2.492, -1.439, 3.657], [-4.984, 2.878, 3.657], [-5.747, -1.542, 4.483], [-3.218, 0.134, 4.462], [-5.959, 1.408, 4.483], [-0.731, 7.086, 4.483], [-5.757, 4.428, 4.484], [-0.998, 1.463, 4.462], [-3.259, 2.721, 4.463], [-0.785, 4.459, 4.483], [-3.446, 5.75, 4.484], [-4.914, 0.001, 5.291], [-7.509, -4.255, 5.292], [-2.527, 4.258, 5.29], [-2.491, 1.441, 5.966], [-4.983, -2.874, 5.923], [0.001, 5.758, 5.798], [-3.98, 4.301, 6.652], [-4.221, -1.276, 6.652], [-6.747, -3.015, 6.653], [-1.508, -0.038, 6.712], [-4.263, 1.331, 6.712], [-1.702, 3.033, 6.712], [-1.558, 5.723, 6.942], [-6.725, 2.814, 6.938], [-6.664, 0.109, 6.941], [-4.922, 2.892, 7.763], [-2.529, -1.386, 7.764], [-0.021, 2.824, 7.763], [0.004, 8.67, 8.114], [-2.519, 4.307, 8.114], [-4.956, -0.013, 8.114], [-7.477, 1.444, 8.549], [-3.263, 5.848, 8.821], [-5.766, 4.227, 8.822], [-5.919, -1.427, 8.82], [-3.4, 2.885, 8.928], [-3.286, -0.065, 8.93], [-0.788, 1.509, 8.928], [-0.88, 7.292, 9.173], [-0.884, 4.232, 9.174], [-5.71, 1.441, 9.173], [-4.982, 5.761, 9.436], [-2.491, 1.444, 9.693], [-1.179, 7.724, 11.421], [-5.194, 1.486, 11.422], [-1.112, 3.765, 11.426], [-4.99, -2.87, 11.897], [-2.495, 1.453, 12.171], [-6.252, -0.623, 12.686], [-6.304, 3.541, 12.682], [-2.409, 5.733, 12.679], [-3.729, -0.713, 13.88], [-0.042, 1.442, 13.886], [-3.736, 3.558, 13.874], [-0.015, 5.737, 14.105], [-6.245, 3.539, 15.446], [-2.532, 5.711, 15.44], [-6.284, -0.793, 15.45], [-2.521, 1.403, 15.155], [-4.963, 1.366, 16.326], [-1.316, 3.514, 16.341], [-5.017, -2.933, 16.36], [-1.3, -0.716, 16.32], [-6.221, 3.588, 18.205], [-2.51, 5.757, 18.198], [-6.239, -0.741, 18.207], [-2.5, 1.445, 18.208], [-4.987, 1.419, 19.178], [-1.262, 3.604, 19.183], [-4.987, -2.892, 19.226], [-1.254, -0.72, 19.134], [-0.022, 5.735, 20.563], [-3.761, 3.576, 20.608], [-0.019, 1.41, 20.589], [-3.756, -0.751, 20.578], [-4.994, 1.447, 21.988], [-1.248, 3.586, 21.995], [-4.997, -2.878, 22.034], [-1.247, -0.731, 21.943], [-6.247, 3.596, 22.972], [-2.489, 5.754, 22.965], [-6.236, -0.71, 22.961], [-2.492, 1.424, 22.963], [-5.04, 1.355, 24.828], [-1.221, 3.545, 24.843], [-5.05, -2.876, 24.852], [-1.277, -0.768, 24.811], [-6.269, 3.54, 25.73], [-2.519, 5.712, 25.721], [-6.255, -0.747, 26.017], [-2.529, 1.382, 25.721]]}}], "run_times": ["structure search with the learned potential PET-MAD (195 atoms): 1,293 s on 16 vCPUs (AMD EPYC).", "r²SCAN relaxation in our DFT code (195 atoms): 491 s on 16 vCPUs (Intel Xeon).", "r²SCAN single point in our DFT code (195 atoms): 1,602 s on 16 vCPUs (Intel Xeon)."]}